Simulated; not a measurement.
{"series": "Ions by the loss of SiMe3 from Si(SiMe3)X3, in the gas", "what_changes": "the ligand X", "about": "These values are gathered from the members' own records, and the series may have further members that aren't given here. A pair of members is compared in the methods that have both. The methods disagree on it if two put it in opposite orders, each by more than any stated margin, and it's otherwise too close to tell if one is within that margin. Signs are counted likewise. A percentage is null where the mean size is within the margin. Agreement between methods doesn't show that they're right.", "quantities": [{"quantity": "the threshold at 0 K of dissociative attachment, with the electron on what is lost, in eV", "methods_and_checks": ["A threshold is the least energy that an electron has to bring for the parts at rest, with no barrier or resonance calculated, and a negative one means that the step gives out energy. Single points in PySCF, in a triple-zeta basis with diffuse functions (quadruple zeta for CCSD(T)), on ωB97X-D3(BJ) structures, with a shared spin–orbit shift and, unless the value is vertical, zero-point energy. A member may never have been made. Each ion has the lowest form that any start reached. Other isomers weren't searched for, and may lie lower. Thresholds of attachment aren't checked against measurements."], "members": [{"member": "e⁻ + SiH3(SiMe3) → SiH3 + SiMe3⁻ (X = H)", "ωB97M-V": 2.49, "PBE0-D3(BJ)": 2.53, "r²SCAN-D4": 2.42, "B2GP-PLYP-D3(BJ)": 2.53, "CCSD(T)": 2.43}, {"member": "e⁻ + Si(SiMe3)F3 → SiF3 + SiMe3⁻ (X = F)", "ωB97M-V": 2.91, "PBE0-D3(BJ)": 2.91, "r²SCAN-D4": 2.79, "B2GP-PLYP-D3(BJ)": 2.93, "CCSD(T)": 2.85}, {"member": "e⁻ + Si(SiMe3)Cl3 → SiCl3 + SiMe3⁻ (X = Cl)", "ωB97M-V": 2.74, "PBE0-D3(BJ)": 2.76, "r²SCAN-D4": 2.61, "B2GP-PLYP-D3(BJ)": 2.8, "CCSD(T)": 2.7}], "agreement": {"margin": 0.05, "all methods": {"on_each_member's_sign": {"agree": 3, "disagree": 0}, "on_each_pair's_order": {"agree": 3, "disagree": 0}}, "PBE0-D3(BJ) against ωB97M-V": {"on_each_member's_sign": {"agree": 3, "disagree": 0}, "on_each_pair's_order": {"agree": 3, "disagree": 0}, "mean_difference": 0.02, "mean_absolute_difference_as_percent_of_the_mean_size": 0.7, "mean_absolute_difference_in_changes_between_members_as_percent_of_their_mean_size": 9.5}, "r²SCAN-D4 against ωB97M-V": {"on_each_member's_sign": {"agree": 3, "disagree": 0}, "on_each_pair's_order": {"agree": 3, "disagree": 0}, "mean_difference": -0.107, "mean_absolute_difference_as_percent_of_the_mean_size": 3.9, "mean_absolute_difference_in_changes_between_members_as_percent_of_their_mean_size": 14.3}, "B2GP-PLYP-D3(BJ) against ωB97M-V": {"on_each_member's_sign": {"agree": 3, "disagree": 0}, "on_each_pair's_order": {"agree": 3, "disagree": 0}, "mean_difference": 0.04, "mean_absolute_difference_as_percent_of_the_mean_size": 1.5, "mean_absolute_difference_in_changes_between_members_as_percent_of_their_mean_size": 9.5}, "CCSD(T) against ωB97M-V": {"on_each_member's_sign": {"agree": 3, "disagree": 0}, "on_each_pair's_order": {"agree": 3, "disagree": 0}, "mean_difference": -0.0533, "mean_absolute_difference_as_percent_of_the_mean_size": 2.0, "mean_absolute_difference_in_changes_between_members_as_percent_of_their_mean_size": 4.8}}}, {"quantity": "the threshold at 0 K of dissociative ionisation, in eV", "methods_and_checks": ["A threshold is the least energy that an electron has to bring for the parts at rest, with no barrier or resonance calculated, and a negative one means that the step gives out energy. Single points in PySCF, in a triple-zeta basis with diffuse functions (quadruple zeta for CCSD(T)), on ωB97X-D3(BJ) structures, with a shared spin–orbit shift and, unless the value is vertical, zero-point energy. A member may never have been made. Each ion has the lowest form that any start reached. Other isomers weren't searched for, and may lie lower. The check that follows covers only the members that are marked as within it. On 16 measured thresholds of dissociative ionisation (of halomethanes, three hydrides and three carbonyls), ωB97M-V is off by a mean of 0.25 eV (2.1%), which passes the limit of 3% that was set beforehand, as do its trends."], "members": [{"member": "e⁻ + SiH3(SiMe3) → SiH3⁺ + SiMe3 + 2 e⁻ (X = H)", "ωB97M-V": 11.38, "PBE0-D3(BJ)": 11.47, "r²SCAN-D4": 11.44, "B2GP-PLYP-D3(BJ)": 11.32, "CCSD(T)": 11.44}, {"member": "e⁻ + Si2Me6 → SiMe3⁺ + SiMe3 + 2 e⁻ (X = Me)", "ωB97M-V": 9.54, "PBE0-D3(BJ)": 9.52, "r²SCAN-D4": 9.42, "B2GP-PLYP-D3(BJ)": 9.54, "CCSD(T)": 9.7}, {"member": "e⁻ + Si(SiMe3)F3 → SiF3⁺ + SiMe3 + 2 e⁻ (X = F)", "ωB97M-V": 12.84, "PBE0-D3(BJ)": 12.86, "r²SCAN-D4": 12.72, "B2GP-PLYP-D3(BJ)": 12.81, "CCSD(T)": 12.84}, {"member": "e⁻ + Si(SiMe3)Cl3 → SiCl3⁺ + SiMe3 + 2 e⁻ (X = Cl)", "ωB97M-V": 11.42, "PBE0-D3(BJ)": 11.42, "r²SCAN-D4": 11.27, "B2GP-PLYP-D3(BJ)": 11.41, "CCSD(T)": 11.45}], "agreement": {"margin": 0.05, "all methods": {"on_each_member's_sign": {"agree": 4, "disagree": 0}, "on_each_pair's_order": {"agree": 5, "disagree": 1}}, "PBE0-D3(BJ) against ωB97M-V": {"on_each_member's_sign": {"agree": 4, "disagree": 0}, "on_each_pair's_order": {"agree": 5, "disagree": 0, "too_close_to_tell": 1}, "mean_difference": 0.0225, "mean_absolute_difference_as_percent_of_the_mean_size": 0.3, "mean_absolute_difference_in_changes_between_members_as_percent_of_their_mean_size": 3.5}, "r²SCAN-D4 against ωB97M-V": {"on_each_member's_sign": {"agree": 4, "disagree": 0}, "on_each_pair's_order": {"agree": 5, "disagree": 0, "too_close_to_tell": 1}, "mean_difference": -0.0825, "mean_absolute_difference_as_percent_of_the_mean_size": 1.0, "mean_absolute_difference_in_changes_between_members_as_percent_of_their_mean_size": 6.3}, "B2GP-PLYP-D3(BJ) against ωB97M-V": {"on_each_member's_sign": {"agree": 4, "disagree": 0}, "on_each_pair's_order": {"agree": 5, "disagree": 0, "too_close_to_tell": 1}, "mean_difference": -0.025, "mean_absolute_difference_as_percent_of_the_mean_size": 0.2, "mean_absolute_difference_in_changes_between_members_as_percent_of_their_mean_size": 2.0}, "CCSD(T) against ωB97M-V": {"on_each_member's_sign": {"agree": 4, "disagree": 0}, "on_each_pair's_order": {"agree": 5, "disagree": 0, "too_close_to_tell": 1}, "mean_difference": 0.0625, "mean_absolute_difference_as_percent_of_the_mean_size": 0.6, "mean_absolute_difference_in_changes_between_members_as_percent_of_their_mean_size": 5.1}}}, {"quantity": "the threshold at 0 K of dissociative attachment, with the electron on what remains, in eV", "methods_and_checks": ["A threshold is the least energy that an electron has to bring for the parts at rest, with no barrier or resonance calculated, and a negative one means that the step gives out energy. Single points in PySCF, in a triple-zeta basis with diffuse functions (quadruple zeta for CCSD(T)), on ωB97X-D3(BJ) structures, with a shared spin–orbit shift and, unless the value is vertical, zero-point energy. A member may never have been made. Each ion has the lowest form that any start reached. Other isomers weren't searched for, and may lie lower. Thresholds of attachment aren't checked against measurements."], "members": [{"member": "e⁻ + SiH3(SiMe3) → SiH3⁻ + SiMe3 (X = H)", "ωB97M-V": 1.96, "PBE0-D3(BJ)": 1.93, "r²SCAN-D4": 1.83, "B2GP-PLYP-D3(BJ)": 2.06, "CCSD(T)": 1.97}, {"member": "e⁻ + Si2Me6 → SiMe3⁻ + SiMe3 (X = Me)", "ωB97M-V": 2.57, "PBE0-D3(BJ)": 2.57, "r²SCAN-D4": 2.45, "B2GP-PLYP-D3(BJ)": 2.61, "CCSD(T)": 2.53}, {"member": "e⁻ + Si(SiMe3)F3 → SiF3⁻ + SiMe3 (X = F)", "ωB97M-V": 1.29, "PBE0-D3(BJ)": 1.34, "r²SCAN-D4": 1.32, "B2GP-PLYP-D3(BJ)": 1.39, "CCSD(T)": 1.38}, {"member": "e⁻ + Si(SiMe3)Cl3 → SiCl3⁻ + SiMe3 (X = Cl)", "ωB97M-V": 0.64, "PBE0-D3(BJ)": 0.68, "r²SCAN-D4": 0.61, "B2GP-PLYP-D3(BJ)": 0.73, "CCSD(T)": 0.7}], "agreement": {"margin": 0.05, "all methods": {"on_each_member's_sign": {"agree": 4, "disagree": 0}, "on_each_pair's_order": {"agree": 6, "disagree": 0}}, "PBE0-D3(BJ) against ωB97M-V": {"on_each_member's_sign": {"agree": 4, "disagree": 0}, "on_each_pair's_order": {"agree": 6, "disagree": 0}, "mean_difference": 0.015, "mean_absolute_difference_as_percent_of_the_mean_size": 1.9, "mean_absolute_difference_in_changes_between_members_as_percent_of_their_mean_size": 4.3}, "r²SCAN-D4 against ωB97M-V": {"on_each_member's_sign": {"agree": 4, "disagree": 0}, "on_each_pair's_order": {"agree": 6, "disagree": 0}, "mean_difference": -0.0625, "mean_absolute_difference_as_percent_of_the_mean_size": 4.8, "mean_absolute_difference_in_changes_between_members_as_percent_of_their_mean_size": 8.8}, "B2GP-PLYP-D3(BJ) against ωB97M-V": {"on_each_member's_sign": {"agree": 4, "disagree": 0}, "on_each_pair's_order": {"agree": 6, "disagree": 0}, "mean_difference": 0.0825, "mean_absolute_difference_as_percent_of_the_mean_size": 5.1, "mean_absolute_difference_in_changes_between_members_as_percent_of_their_mean_size": 2.9}, "CCSD(T) against ωB97M-V": {"on_each_member's_sign": {"agree": 4, "disagree": 0}, "on_each_pair's_order": {"agree": 6, "disagree": 0}, "mean_difference": 0.03, "mean_absolute_difference_as_percent_of_the_mean_size": 3.1, "mean_absolute_difference_in_changes_between_members_as_percent_of_their_mean_size": 6.8}}}]}